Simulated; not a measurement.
{"step": "SiH3CH3* → CH3* + SiH3*", "covered_by": "CO*, 4 in the cell, or 3.4 a nm²", "face": "CoSi(100)", "about": "Part of a network of reactions for the thermal atomic layer deposition of CoSi on itself. The slab was cut from the crystal at rev-vdW-DF2's lattice (a = 4.419 Å), and is 7.5 Å thick, with its lowest 50% of atoms held and Co and Si outermost. In rev-vdW-DF2 it had the lowest surface energy, by only 1 to 3%, of 29 endings of 6 low-index faces that aren't polar, each in its smallest cell, at chemical potentials midway between those of the film's equilibria with its two neighbouring solids. In rev-vdW-DF2's tests of this slab with Cl, CO and an adatom, a finer k-mesh than the energies' moved an energy of adsorption by up to 0.008 eV (0.5%), a wider cell (where the site was the same) by 0.005 eV (0.3%), and more held layers by 0.01 eV (0.7%), where the percentages are of those energies' mean size. The clean slab has no moment in rev-vdW-DF2, but r²SCAN+rVV10 has a magnetic state that is 20 meV an atom lower, which isn't used.", "method": "Plane-wave PAW DFT in our DFT code. rev-vdW-DF2 made the structures and vibrations, from starts that learned potentials proposed, and r²SCAN+rVV10, optB88-vdW and RPBE are single points on those structures. optB88-vdW is close kin to rev-vdW-DF2, so their agreement shows little. RPBE has no dispersion, so it binds large fragments too weakly, to the slab and to each other. A star marks what is adsorbed. Energies are electronic, with no zero-point energy unless they say so. PET-MAD ran with D3 dispersion. The slab is Co48Si48, with its lowest 48 atoms held, in a cell of 1.17 nm² by 25 Å, with a dipole correction. Its k-mesh is 2×2 shifted for structures and 3×3 for energies, which are extrapolated from a Gaussian smearing of 0.2 eV. Each energy had a search for lower electronic states. rev-vdW-DF2's also tested for a magnet, and the other methods have spin only where it found one. In a bond or a structure the slab's atoms are marked (s) and the layer's (l), and z is from the slab's highest atom under the layer alone. Atoms count as bonded within 1.22 times the sum of their covalent radii plus 0.1 Å, and hollows of different stacking aren't told apart. Wavenumbers are with the slab held still, so by the reduced mass the stretch of a bond to one of its atoms is too low, by up to about half where that atom is much the lighter. The layer is held still too, so the stretch of a heavy atom's bond to one of its light atoms can be several times too low. The layer's copies are spectators, and whatever the equation names is added to them. Every structure has that same count, which stay whole on the slab but are arranged anew, and its energy is taken against the layer alone, as its own search arranged it, which needn't be the lowest way. What is added can squeeze the spectators into the rest of a small cell, which can cost more than on a wide face at this coverage. Only a metal atom that is added, bare or in a complex, may bond to spectators, and not if one of its ligands is their like. Any other bond to one counts as another species, and so as another step. Whether such a layer would form, or last at a process's temperature, isn't tested here. Each reactant and product is at its lowest found, in a cell of its own with the whole layer. But SiH3CH3* was sought by landing the free molecule, so a lower form may lie behind a barrier. A path may pass through such a form, and the values still count from the given one.", "the_layer_alone_in_rev-vdW-DF2": {"copies_by_their_bonds": {"C to 1 Co": 4}}, "search": "The learned potential PET-MAD began 18 scans and 40 guesses with the bonds half made, tried tops in 112 further arrangements of the spectators, and refined the lowest. A further search put DFT's top on the clean face among the spectators. DFT tried only the lowest few paths, and a lower one may exist. Moves between sites, of the spectators too, are taken to be faster than the step.", "known_errors": ["Against 15 barriers of small molecules on Ru, Rh, Ir and NiAl, derived from measurements (three are those of functionals that match molecular beams, one of them RPBE), the mean absolute error was 0.41 eV (46% of the mean size) in rev-vdW-DF2, 0.50 (55%) in r²SCAN+rVV10, 0.35 (39%) in optB88-vdW and 0.16 (18%) in RPBE. On average rev-vdW-DF2 put the 7 from the gas 0.56 eV (77%) too low, the 5 splittings on the surface 0.29 eV (31%) too low and the 3 recombinations 0.28 eV (22%) too high. In rev-vdW-DF2, 29 differences between them of over 0.2 eV (0.87 on average) were 58% off, and 86% had the right sign. So rev-vdW-DF2 missed our pass mark (0.2 eV and 25%, with differences under 50% off and 85% right in sign). RPBE met it. Trends between faces are barely tested. No measured case had a halogen, a precursor or a large ligand, or was on Mo or a silicide.", "That check is of clean faces. Among spectators only two values were checked, water's binding among O on Ru and CO's barrier to burning among O on Rh (with 0.44 of a layer, against the measured 0.5), and the mean absolute error was 0.18 eV (20% of the mean size) in rev-vdW-DF2, 0.33 (37%) in r²SCAN+rVV10, 0.18 (21%) in optB88-vdW and 0.27 (30%) in RPBE. These are too few for a pass.", "A lower arrangement may exist. A fragment that is no step's reactant has seldom had such a start.", "Of 161 random states and tops on covered faces, a search twice as long from another seed found one lower by over 0.1 eV for 29 (18%), by 1.12 eV at most, and only a higher one for 25. It found one for 1 of the 2 that had none.", "In 14 random cases with no spin in the narrower cells, VASP's r²SCAN+rVV10 gave the saddles' heights over their two ends within 0.008 eV of this program's on average (1.0% of their mean size), and 0.04 eV at worst."], "outcome": "The top is a saddle that was converged on DFT's forces, with a negative curvature along its mode. DFT relaxations from its two sides gave the structures before and after it. Those could stop at 0.05 eV/Å, so either may be a shelf and no true minimum.", "top_above_the_reactants_eV": {"covered": {"r²SCAN+rVV10": 1.21, "optB88-vdW": 1.08, "RPBE": 1.2}}, "top_above_the_free_molecule_eV": {"covered": {"r²SCAN+rVV10": -0.48, "optB88-vdW": -0.25, "RPBE": 0.59, "signs": "differ, but only by RPBE's"}, "clean": {"r²SCAN+rVV10": -0.47, "optB88-vdW": -0.26, "RPBE": 0.55}}, "top_above_the_products_eV": {"covered": {"rev-vdW-DF2": 1.24, "r²SCAN+rVV10": 1.44, "optB88-vdW": 1.16, "RPBE": 1.16, "range": "0.28 eV, 22% of their mean size (0.28 eV without RPBE)"}, "clean": {"rev-vdW-DF2": 0.95, "r²SCAN+rVV10": 1.16, "optB88-vdW": 0.83, "RPBE": 0.94}}, "reaction_energy_eV": {"covered": {"rev-vdW-DF2": -0.17, "r²SCAN+rVV10": -0.23, "optB88-vdW": -0.08, "RPBE": 0.05, "range": "0.28 eV, 211% of their mean size (0.15 eV without RPBE)", "signs": "differ, but only by RPBE's"}}, "rise_of_the_top_from_the_clean_face_eV": {"RPBE": 0.04, "signs": "too near zero to tell"}, "entrance": "PET-MAD pressed the molecule through the layer onto the slab and lifted it off in several ways, and DFT relaxed only the highest point of the lowest one or two, with the height of its centre held and springs that keep its bonds from stretching far, which can raise it. A point whose layer then moved by over 0.8 Å is passed over, so the easiest way in may be lower. It lay 3.9 Å from the slab, and at -0.16 eV against the free molecule in rev-vdW-DF2. So no clear barrier over the gas was seen, but the potential may hide one further in. The layer moved by up to 0.3 Å in that relaxation, so a point further in may lie higher.", "rates": {"about": "By transition-state theory, at kT/h over the highest in free energy of the top and the two sides, with no tunnelling, diffusion or count of equivalent paths. Where two fragments meet, a constant is per site, and is to be multiplied by both coverages. The adsorbate's atoms vibrate harmonically on a rigid slab, with imaginary modes and those under 50 cm⁻¹ raised to that, which understates the entropy of what is loosely bound. They leave out the layer's own vibrations and the entropy of its arrangements.", "°C": [200, 300, 400], "forward": {"rev-vdW-DF2_zero_point_change_to_the_top_eV": -0.05, "rev-vdW-DF2_prefactor_over_the_top_at_300_°C_per_s": "4.3e+12", "log10_rate_constant_per_s": {"rev-vdW-DF2": [1.8, 3.7, 5.1], "r²SCAN+rVV10": [0.3, 2.5, 4.0], "optB88-vdW": [1.6, 3.6, 5.0], "RPBE": [0.3, 2.5, 4.1], "range": [1.5, 1.2, 1.1], "range_without_RPBE": [1.5, 1.2, 1.1]}}, "backward": {"rev-vdW-DF2_zero_point_change_to_the_top_eV": -0.03, "rev-vdW-DF2_prefactor_over_the_top_at_300_°C_per_s": "1.5e+13", "log10_rate_constant_per_s": {"rev-vdW-DF2": [0.2, 2.5, 4.1], "r²SCAN+rVV10": [-1.9, 0.8, 2.7], "optB88-vdW": [1.0, 3.2, 4.7], "RPBE": [1.1, 3.3, 4.8], "range": [3.0, 2.5, 2.1], "range_without_RPBE": [2.9, 2.4, 2.0]}}, "from_the_gas": {"about": "Of an ideal gas that is trapped at every collision, and then either leaves or takes this step, on 15 sites a nm². It assumes a free way to where the path begins, which may be a ready hole in the layer, so the real chance may be orders of magnitude lower.", "collisions_per_site_and_s_at_10_Pa": [12000.0, 11000.0, 10000.0], "log10_chance_per_collision_if_the_way_in_is_free": {"rev-vdW-DF2": [-0.6, -1.0, -1.4], "r²SCAN+rVV10": [0.0, -0.2, -0.5], "optB88-vdW": [-1.4, -1.8, -2.1], "RPBE": [-10.4, -9.2, -8.4], "range": [10.4, 9.0, 7.9], "range_without_RPBE": [1.4, 1.6, 1.6]}}}, "in_rev-vdW-DF2": {"apart": {"SiH3CH3*": "Si to 1 Co and 1 Si; H to 1 Co; H to 1 Si", "CH3*": "C to 1 Si; H to 1 Co", "SiH3*": "Si to 2 Co and 2 Si; H to 1 Co"}, "along_the_path": {"before": {"eV_against_the_top_on_the_structures_mesh": -0.86, "parting_C1–Si5_Å": 1.9, "bonded": "Si to 1 Co; H to 1 Co"}, "top": {"eV_against_the_top_on_the_structures_mesh": 0.0, "parting_C1–Si5_Å": 2.38, "bonded": "C to 1 Co; Si to 1 Co; H to 1 Co"}, "after": {"eV_against_the_top_on_the_structures_mesh": -0.17, "parting_C1–Si5_Å": 3.12, "bonded": "C to 1 Co; Si to 1 Co; H to 1 Co"}}, "at_the_top": {"bonds_to_the_slab_Å": {"C1–Co(s)": [2.11], "Si5–Co(s)": [2.23], "H7–Co(s)": [1.55]}, "own_bonds_Å": {"C1–H2": 1.09, "C1–H3": 1.09, "C1–H4": 1.1, "C1–Si5": 2.38, "Si5–H6": 1.5, "Si5–H7": 1.79, "Si5–H8": 1.5}, "bader_charge_e": 0.03, "bader_charges_e": {"C1": -0.43, "H2": 0.05, "H3": 0.05, "H4": 0.04, "Si5": 1.93, "H6": -0.64, "H7": -0.33, "H8": -0.64}, "work_function_eV": {"the_layer_alone": 5.53, "with_it": 5.27}, "wavenumbers_cm-1": "405i 91 138 168 239 278 341 469 483 579 662 703 797 814 887 947 1264 1377 1697 2118 2127 2914 3072 3089", "to_the_nearest_spectators_Å": ["H3–C(l) 3.59", "H7–C(l) 3.95", "Si5–C(l) 4.59"], "structure_Å": "C1 0.00 0.00 1.85; H2 -0.35 -0.40 2.81; H3 -0.38 1.00 1.61; H4 0.99 -0.37 1.56; Si5 1.72 1.62 2.13; H6 2.61 0.82 3.02; H7 2.88 2.82 1.46; H8 0.93 2.54 3.00; Co(s) -0.68 -0.73 -0.01; Co(s) 2.37 2.28 0.09; C(l) -3.63 2.53 1.74; C(l) 5.66 5.60 1.75; C(l) 5.71 -0.60 1.74"}}, "notes": ["On the clean face, the C–Si distance is already 2.66 Å in the minimum before the saddle, which is past what counts as a bond."], "run_times": ["a search for a fragment's layers with the learned potential PET-MAD (132 atoms): 5,881 s on 16 vCPUs (AMD EPYC).", "anneals by molecular dynamics, and relaxations with a learned potential, and not DFT (104 atoms): 109 s on one shared H100.", "relaxations with a learned potential, and not DFT (104 atoms): 1 s on one shared H100.", "rev-vdW-DF2 relaxation of a slab in our DFT code, 5 runs (104 atoms): 105 to 282 s each on 16 vCPUs (AMD EPYC, Intel Xeon).", "rev-vdW-DF2 single point on a slab in our DFT code, with a search for lower electronic states, 3 runs (104 to 112 atoms): 33 to 728 s each on 16 vCPUs (AMD EPYC, Intel Xeon).", "a search for a fragment's poses with the learned potential PET-MAD (104 atoms): 585 s on 16 vCPUs (AMD EPYC).", "a search for a step's saddles with the learned potential PET-MAD, 3 runs (104 to 112 atoms): 1,797 to 3,743 s each on 16 vCPUs (AMD EPYC, Intel Xeon).", "a search for a fragment's poses among spectators with the learned potential PET-MAD (112 atoms): 906 s on 16 vCPUs (AMD EPYC).", "rev-vdW-DF2 search for a saddle and its ends in our DFT code, with the learned potential PET-MAD choosing the steps (112 atoms): 5,475 s on 16 vCPUs (Intel Xeon).", "r²SCAN+rVV10 single point on a slab in our DFT code, with a search for lower electronic states, 2 runs (104 to 112 atoms): 223 to 232 s each on 16 vCPUs (AMD EPYC, Intel Xeon).", "optB88-vdW single point on a slab in our DFT code, with a search for lower electronic states, 2 runs (104 to 112 atoms): 113 to 127 s each on 16 vCPUs (AMD EPYC, Intel Xeon).", "RPBE single point on a slab in our DFT code, with a search for lower electronic states, 2 runs (104 to 112 atoms): 71 to 93 s each on 16 vCPUs (AMD EPYC, Intel Xeon).", "rev-vdW-DF2 force constants of an adsorbate by finite differences in our DFT code, 2 runs (112 atoms): 316 to 1,266 s each on 16 vCPUs (AMD EPYC, Intel Xeon)."]}